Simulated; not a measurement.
{"formula": "Rb3Ti3O(PO4)3(P2O7)", "space_group": "Pca2_1", "property": "the gap, split-off energies, and Rashba and valley splittings of an insulator", "method": {"name": "a study of the band edges with spin–orbit coupling, starting from the crystal as relaxed in r²SCAN", "program": "dft", "settings": {"functional": "r2SCAN"}, "run_in": "r²SCAN with spin–orbit coupling", "as_run": ["The DFT code calculated the crystal again in r²SCAN with spin–orbit coupling, self-consistently and with no atom moved."], "in_general": "The DFT code finds the band edges self-consistently with spin–orbit coupling, on the ground state's structure. A Rashba or other linear coefficient is half the slope at which the spins' branches part, from where time reversal joins them. In r²SCAN, split-off energies lie typically 5% under the measurements in Carrier and Wei (arXiv:cond-mat/0403409). One giant Rashba splitting matches Sakano's photoemission (arXiv:1205.3005). The gaps are too narrow. The DFT code gives the levels and spins. Our own scripts take their differences and slopes, and take the crystal field out of a split-off energy by Hopfield's model."}, "notes": ["The DFT code calculated the crystal again in r²SCAN with spin–orbit coupling, self-consistently and with no atom moved."], "structure": {"cell": {"a": 18.358, "b": 6.316, "c": 14.847}, "sites": [["Rb", "4a", 0.1486, 0.1321, 0], ["Rb", "4a", 0.1534, 0.1291, 0.5536], ["Rb", "4a", 0.176, 0.1513, 0.2785], ["Ti", "4a", 0.0444, 0.7439, 0.1528], ["Ti", "4a", 0.0514, 0.7441, 0.3897], ["Ti", "4a", 0.1476, 0.7524, 0.7811], ["P", "4a", 0.0025, 0.2457, 0.4204], ["P", "4a", 0.0101, 0.755, 0.6236], ["P", "4a", 0.1024, 0.2547, 0.7775], ["P", "4a", 0.2225, 0.641, 0.1284], ["P", "4a", 0.2269, 0.6437, 0.4373], ["O", "4a", 0.0164, 0.7587, 0.0198], ["O", "4a", 0.0285, 0.759, 0.5236], ["O", "4a", 0.0358, 0.4407, 0.1469], ["O", "4a", 0.0393, 0.0562, 0.1481], ["O", "4a", 0.0487, 0.4408, 0.3974], ["O", "4a", 0.0509, 0.0558, 0.3958], ["O", "4a", 0.0537, 0.2527, 0.8612], ["O", "4a", 0.0593, 0.2512, 0.6895], ["O", "4a", 0.067, 0.7594, 0.8627], ["O", "4a", 0.0705, 0.7481, 0.2696], ["O", "4a", 0.0818, 0.762, 0.6781], ["O", "4a", 0.1477, 0.7469, 0.117], ["O", "4a", 0.1509, 0.4527, 0.7795], ["O", "4a", 0.1546, 0.0645, 0.7805], ["O", "4a", 0.1556, 0.755, 0.4124], ["O", "4a", 0.2112, 0.7593, 0.8881], ["O", "4a", 0.2219, 0.4058, 0.1316], ["O", "4a", 0.2277, 0.4089, 0.4316], ["O", "4a", 0.2341, 0.7237, 0.5405], ["O", "4a", 0.2358, 0.7554, 0.7039]], "relaxed_in": "r²SCAN", "starting_structure": "a measured one from the Crystallography Open Database"}, "values": {"band_gap_with_spin–orbit_coupling_in_r²SCAN_in_eV": 3.06, "split-off_energy_of_the_valence_edge_in_r²SCAN_in_eV": null, "spin_splitting_at_the_valence_edge_in_r²SCAN_in_meV": 0, "linear_coefficient_of_the_valence_edge's_spin_splitting_in_r²SCAN_in_eV_Å": null, "share_of_Rashba's_pattern_in_the_valence_edge's_spins_in_r²SCAN_in_%": null, "share_of_the_valence_edge's_spins_on_one_axis_in_r²SCAN_in_%": null, "overall_share_of_the_valence_edge's_spins_on_one_axis_in_r²SCAN_in_%": null, "split-off_energy_of_the_conduction_edge_in_r²SCAN_in_eV": null, "spin_splitting_at_the_conduction_edge_in_r²SCAN_in_meV": 0, "linear_coefficient_of_the_conduction_edge's_spin_splitting_in_r²SCAN_in_eV_Å": null, "share_of_Rashba's_pattern_in_the_conduction_edge's_spins_in_r²SCAN_in_%": null, "share_of_the_conduction_edge's_spins_on_one_axis_in_r²SCAN_in_%": null, "overall_share_of_the_conduction_edge's_spins_on_one_axis_in_r²SCAN_in_%": null, "valley_splitting_of_the_valence_edge_in_r²SCAN_in_meV": 0}, "notes_on_the_results": {"notes": ["Band gap with the coupling: 3.06 eV, indirect, from Γ to a point near k = (0, 0.33, 0.17), against 3.07 eV without it. At the valence edge's k-point the direct gap is only 44 meV wider. Here k is in the reciprocal axes of the conventional cell.", "Without the coupling, neither edge is a threefold level that lies clear of the other bands, so no split-off energy is given.", "Spins at the valence edge: the band's two branches lie within 1 meV of each other. At Γ the level is fourfold, or nearly, so no one linear coefficient describes it.", "Spins at the conduction edge: the band's two branches lie within 1 meV of each other. The edge lies 0.180 Å⁻¹ from the zone-boundary point k = (0, 0.5, 0), where time reversal makes them meet, and 16 meV lower than the band there. That is more than the splitting, so the edge has been moved by something else, and no linear coefficient describes it."]}, "run_times": {"this_calculation": ["r²SCAN+SOC single point with band energies (124 atoms, 6 k-points, with a search for the band edges over many further k-points): 47 min on 16 vCPUs (AMD EPYC)."]}}